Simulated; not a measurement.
{"formula": "Ba5Bi2OS", "space_group": "P4/mmm", "property": "refractive index and optical absorption", "method": {"name": "r²SCAN+rVV10 by independent particles, moved to HSE06's gap, without excitons, local fields, phonons or spin–orbit coupling", "program": "dft", "known_error": "In our test on PbTe, whose gap spin–orbit coupling nearly closes, this method falsely made it a solar cell of 28% efficiency."}, "notes": ["If p, d or f levels of Bi form a band edge, spin–orbit coupling mixes them, which can shrink the spread between polarisations.", "The onsets share the error of HSE06's gap. In our tests on 56 compounds of Tl, Pb or Bi, HSE06 without spin–orbit coupling missed the measured gap by 0.5 eV on average, and was usually too wide.", "The remaining notes are on the crystal's structure and ground state.", "The ground state's two gaps alone don't show whether spin–orbit coupling has inverted the bands.", "Without spin–orbit coupling, the gap in r²SCAN+rVV10 of a compound of Pb, Bi or Po can be far wider than the real one, as it is in PbTe and Bi₂Te₃.", "With spin–orbit coupling a gap in r²SCAN+rVV10 is usually too narrow, unless the bands are inverted, so it needn't be nearer the real one than the gap without."], "caution": "Some of these results are doubtful; see the notes after them.", "values": {"refractive_index_at_long_wavelengths": 2.79, "electronic_permittivity": 7.8, "refractive_index_at_589_nm": 3.32, "refractive_index_at_589_nm_by_polarisation": {"across c": 3.21, "along c": 3.54}, "birefringence_at_long_wavelengths": 0.011, "birefringence_at_589_nm": 0.328, "abbe_number": null, "onset_of_direct_absorption_at_1_per_μm_eV": 1.06, "onset_above_band_gap_eV": 0.04, "onset_of_direct_absorption_at_10_per_μm_eV": 1.81, "direct_absorption_at_589_nm_per_μm": 16, "efficiency_of_an_ideal_solar_cell_0.5_μm_thick_by_direct_absorption_percent": 29.3}, "structure": {"cell": {"a": 5.168, "c": 12.419}, "sites": [["Ba", "1a", 0, 0, 0], ["Ba", "2e", 0, 0.5, 0.5], ["Ba", "2h", 0.5, 0.5, 0.2436], ["Bi", "2g", 0, 0, 0.2889], ["O", "1d", 0.5, 0.5, 0.5], ["S", "1c", 0.5, 0.5, 0]], "relaxed_in": "r²SCAN+rVV10", "starting_structure": "a calculated one from the Alexandria database"}, "ground_state": {"method": "r²SCAN+rVV10", "program": "dft", "energy_above_hull_meV_per_atom": 73, "magnetic_order": "none"}, "notes_on_the_results": {"notes": ["Spin–orbit coupling takes much of HSE06's gap, so this spectrum, which lacks it, may be far from the real one.", "Every transition is moved up by 0.27 eV, which makes the least direct gap 1.02 eV, as in HSE06. That is also its band gap.", "The transition across r²SCAN+rVV10's least direct gap, at Γ, is allowed: its Kane energy 2|p|²/m is 2.00 eV, as a mean over polarisations (3.0 across c and 0.00 along c). That is summed over the 2 transitions within about 0.03 eV of the lowest.", "Some polarisation reaches 1 per μm at 1.04 eV, and at 1.73 eV all of them do, a spread of 0.68 eV. By axis, it is first reached at 1.04 eV across c and 1.73 eV along c.", "Up to 8 eV, the mean ε₂, smoothed by 0.1 eV, has peaks of 6.9 at 2.6 eV, 8.5 at 4.1 eV and 8.4 at 4.9 eV.", "Light of 589 nm lies above the direct gap, so the index there is the real part of a complex one, which we haven't tested and which can change fast with the wavelength. The mean index doesn't rise from 656 nm to 486, where it is 3.29 and 3.01, so it has no Abbe number.", "Sunlight (AM1.5G) offers 46.9 mA/cm² above the band gap of 1.02 eV, of which a film 500 nm thick on a mirror, with no reflection at its front, absorbs 43.5. With only the radiative loss of a perfect absorber with that gap, a film's efficiency would be 29.3%.", "Spin–orbit coupling, which is left out, narrows the least direct gap by 0.57 eV, and may move the onsets by as much. A solar cell's efficiency could be far from this one.", "Spin–orbit coupling may invert these bands, which would make this spectrum's edge false."]}, "run_times": {"this_property": ["HSE06 single point with band energies (9 atoms, 64 k-points, bands at 1 k-point): 16 s on 16 vCPUs (AMD EPYC).", "r²SCAN+rVV10 single point with independent-particle optics (9 atoms, 100 k-points, 50-point k-mesh for the optics, 128 bands, k·p interpolation between the k-points): 45 s on 4 vCPUs (AMD EPYC).", "r²SCAN+rVV10 single point with independent-particle optics (9 atoms, 100 k-points, 1 k-point for the optics, 41 empty bands): 25 s on 4 vCPUs (AMD EPYC).", "Together these used 8.9 vCPU-minutes."]}}